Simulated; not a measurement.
{"formula": "BaSrZnAs2", "space_group": "Cmc2_1", "property": "refractive index and optical absorption", "method": {"name": "r²SCAN+rVV10 by independent particles, moved to HSE06's gap, without excitons, local fields, phonons or spin–orbit coupling", "program": "dft", "known_error": "In our tests on 54 crystals with direct gaps over 1.2 eV, it missed the refractive index measured below the gap by 3% on average, while Abbe numbers were about a quarter too high, and absorption near the edge was often only half the measured."}, "notes": ["The onsets share the error of HSE06's gap. In our tests on 150 semiconductors to which it gave 1 to 4 eV, HSE06 missed the measured gap by 0.3 eV on average, and was up to about 1 eV too narrow in ionic ones."], "caution": "Some of these results are doubtful; see the notes after them.", "values": {"refractive_index_at_long_wavelengths": 3.05, "electronic_permittivity": 9.3, "refractive_index_at_589_nm": 3.6, "refractive_index_at_589_nm_by_polarisation": {"along a": 3.7, "along b": 3.57, "along c": 3.55}, "birefringence_at_long_wavelengths": 0.031, "birefringence_at_589_nm": 0.153, "abbe_number": null, "onset_of_direct_absorption_at_1_per_μm_eV": 1.34, "onset_above_band_gap_eV": 0.2, "onset_of_direct_absorption_at_10_per_μm_eV": 2.29, "direct_absorption_at_589_nm_per_μm": 7.6, "efficiency_of_an_ideal_solar_cell_0.5_μm_thick_by_direct_absorption_percent": 27.5}, "structure": {"cell": {"a": 4.407, "b": 17.105, "c": 7.53}, "sites": [["Ba", "4a", 0, 0.2059, 0], ["Sr", "4a", 0, 0.0292, 0.3151], ["Zn", "4a", 0, 0.4111, 0.1651], ["As", "4a", 0, 0.1594, 0.5867], ["As", "4a", 0, 0.4416, 0.5227]], "relaxed_in": "r²SCAN+rVV10", "starting_structure": "a guess, made by putting other elements into another crystal's structure, and relaxing or resizing it with learned potentials"}, "ground_state": {"method": "r²SCAN+rVV10", "program": "dft", "energy_above_hull_meV_per_atom": 0, "magnetic_order": "none"}, "notes_on_the_results": {"notes": ["Every transition is moved up by 0.32 eV, which makes the least direct gap 1.14 eV, as in HSE06. That is also its band gap.", "The transition across r²SCAN+rVV10's least direct gap, at Γ, is weak: its Kane energy 2|p|²/m is 0.49 eV, as a mean over polarisations (1.5 along a, 0.00 along b and 0.00 along c). The first transition at that point whose mean Kane energy is 1 eV or more lies 0.14 eV higher.", "Some polarisation reaches 1 per μm at 1.30 eV, and at 1.60 eV all of them do, a spread of 0.30 eV. By axis, it is first reached at 1.60 eV along a, 1.38 eV along b and 1.30 eV along c.", "Up to 8 eV, the mean ε₂, smoothed, has a peak of 14 at 3.1 eV.", "Light of 589 nm lies above the direct gap, so the index there is the real part of a complex one, which we haven't tested and which can change fast with the wavelength. The mean index rises by 0.3682 from 656 to 486 nm, for an Abbe number of 7.1, which doesn't count, since the crystal absorbs at or near those wavelengths.", "Sunlight (AM1.5G) offers 42.7 mA/cm² above the band gap of 1.14 eV, of which a film 500 nm thick on a mirror, with no reflection at its front, absorbs 35.3. With only the radiative loss of a perfect absorber with that gap, a film's efficiency would be 27.5%.", "The remaining notes are on the crystal's structure and ground state.", "At its size, the gap in r²SCAN+rVV10 is typically 20 to 40% too narrow, by our tests, and can be under half the real one."]}, "run_times": {"this_property": ["HSE06 single point (10 atoms, 48 k-points): 20 s on 16 vCPUs (AMD EPYC).", "r²SCAN+rVV10 single point with independent-particle optics, 2 runs (10 atoms, 144 k-points): 66 s (1 k-point for the optics, 36 empty bands) and 13 min (71 empty bands) on 4 vCPUs (AMD EPYC).", "Together these used 61 vCPU-minutes."]}}